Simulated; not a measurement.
{"formula": "TaNb3Se8", "space_group": "Pm", "property": "band gap", "method": {"name": "HSE06, without phonons or spin–orbit coupling", "program": "dft", "known_error": "In our one test on a magnet of a 4d or 5d metal HSE06's gap was about 2 eV wider than the measured one, and in 44 magnetic insulators of 3d metals it missed by 0.7 eV on average."}, "notes": ["Whether the gap is direct is judged in the zone of the magnetic cell, which is twice as large as the crystal's primitive cell and folds its bands.", "HSE06 with spin–orbit coupling isn't set up here for magnets.", "Spin–orbit coupling, which is left out, may change this gap.", "An atomic sphere holds only a third to three quarters of a 4d or 5d ion's spin.", "The remaining notes are on the crystal's structure and ground state.", "The ground state's band edges weren't searched for again with spin–orbit coupling, so its gap with that may be too wide. The ground state's two gaps alone don't show whether spin–orbit coupling has inverted the bands.", "r²SCAN+rVV10 can choose the wrong magnetic order, or give one to a crystal that really has none."], "caution": "Some of these results are doubtful; see the notes after them.", "structure": {"cell": {"a": 5.997, "b": 3.466, "c": 13.096, "beta": 98.81}, "sites": [["Ta", "1a", 0, 0, 0], ["Nb", "1a", 0.4962, 0, 0.4999], ["Nb", "1b", 0.495, 0.5, 0.9999], ["Nb", "1b", 0.9989, 0.5, 0.5], ["Se", "1a", 0.2846, 0, 0.87], ["Se", "1a", 0.3716, 0, 0.1295], ["Se", "1a", 0.7874, 0, 0.3712], ["Se", "1a", 0.8732, 0, 0.6282], ["Se", "1b", 0.2865, 0.5, 0.3701], ["Se", "1b", 0.3734, 0.5, 0.6294], ["Se", "1b", 0.7891, 0.5, 0.8719], ["Se", "1b", 0.8744, 0.5, 0.1276]], "relaxed_in": "r²SCAN+rVV10", "starting_structure": "a guess, made by putting other elements into another crystal's structure, and relaxing or resizing it with learned potentials"}, "values": {"band_gap_eV": 0.61, "gap_type": "indirect", "least_direct_gap_eV": 0.68, "band_gap_with_spin_orbit_eV": null, "sizes_of_the_largest_moments_within_atomic_spheres_μB": {"Nb": 0.63, "Ta": 0.14}}, "ground_state": {"method": "r²SCAN+rVV10", "program": "dft", "energy_above_hull_meV_per_atom": 0, "band_gap_eV": 0.25, "band_gap_with_spin_orbit_eV": 0.15, "magnetic_order": "antiferromagnetic"}, "notes_on_the_results": {"notes": ["HSE06 can hold up moments and open a false gap in a compound of a 4d or 5d metal that is really a metal, as many ruthenates and molybdates are.", "The remaining notes are on the crystal's structure and ground state.", "Calculated moments can open a gap as narrow as this crystal's in one that is really a metal, as r²SCAN's do in TaSe₂, though a real gap may also be wider."]}, "run_times": {"this_property": ["HSE06 single point with band energies, 6 runs (24 atoms, 18 k-points, spin-polarised): from 89 s (bands at 5 k-points) to 2.2 min (bands at 11 k-points) on 32 vCPUs (AMD EPYC), summing to 11 min.", "PBEsol+U single point (24 atoms, 6 k-points, spin-polarised): 16 s on 4 vCPUs (AMD EPYC).", "HSE06 single point (24 atoms, 18 k-points, spin-polarised): 90 s on 16 vCPUs (AMD EPYC).", "Together these used 6.5 vCPU-hours."]}}